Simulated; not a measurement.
{"formula": "Sc4Pt7Ga6", "space_group": "Im-3m", "property": "optical response and colour of a metal", "method": {"name": "r²SCAN", "program": "dft", "known_error": "In our tests on 21 metals, its reflectance near 633 nm missed the measured one by 4 percentage points in the median, but by 19 to 28 in copper, TiN and AuAl₂, and in an earlier test by 38 in VN."}, "notes": ["The spectrum is that of independent particles, without local fields or spin–orbit coupling. The free electrons' damping isn't calculated, but taken as 0.1 eV. The transitions between bands are smeared by 0.1 eV, and their lifetimes, which would smooth peaks and dips, are left out.", "A reflectance is a flat surface's at normal incidence, and the colour is that of its mirror reflection in daylight. They and ε are means over polarisations. The film is free-standing and has that mean ε, and the sunlight is AM1.5G. The sphere is far smaller than the wavelength, and a value for a range is a mean over photon energy. The dip is the lowest clear local minimum from 390 to 750 nm, and its place is only rough.", "The lowest plasmon is taken as the first energy at which ε₁ rises through zero with an ε₂ under 2, or under 5 if that zero is sharp. The strongest peak of energy loss can lie far higher. Over 8 eV ε₁ often grazes zero, so the plasmon can be many eV wide, and another zero could have counted. Its energy hasn't been tested against measurement."], "values": {"unscreened_plasma_energy_of_free_electrons_eV": 2.95, "lowest_plasmon_eV": 14.71, "interband_onset_eV": null, "reflectance_percent": {"450 nm": 46, "550 nm": 49, "633 nm": 52, "650 nm": 54}, "permittivity_at_633_nm": {"ε1": 2.3, "ε2": 20}, "dip_in_reflectance": {"wavelength_nm": 520, "reflectance_percent": 44}, "interband_ε2": {"0.5 eV": 36, "0.75 eV": 19, "1 eV": 20, "1.25 eV": 19, "1.5 eV": 34, "2 eV": 20, "3 eV": 17, "5 eV": 10}, "colour_CIELAB": {"L*": 76, "a*": 4, "b*": 3, "C*": 5}, "sunlight_absorbed_by_an_opaque_piece_percent": 48, "daylight_through_a_10_nm_film_percent": 25, "absorption_of_a_small_sphere_in_water_um2_per_um3": {"400 to 700 nm": 13, "700 to 1350 nm": 3.5}, "mean_interband_ε2_from_800_to_2500_nm": 23}, "structure": {"cell": {"a": 8.234}, "sites": [["Sc", "8c", 0.25, 0.25, 0.25], ["Pt", "2a", 0, 0, 0], ["Pt", "12d", 0.25, 0, 0.5], ["Ga", "12e", 0.3112, 0, 0]], "relaxed_in": "r²SCAN", "starting_structure": "a calculated one from the Alexandria database"}, "ground_state": {"method": "r²SCAN", "program": "dft", "energy_above_hull_meV_per_atom": 0, "magnetic_order": "none"}, "notes_on_the_results": {"notes": ["The mean ε₁ first rises through zero at 0.69 eV, but with an ε₂ of 24 that is too damped to count as a plasmon. The lowest zero that is sharp, or has little loss, is the plasmon at 14.71 eV.", "Up to 8 eV, the mean ε₂ of the transitions between bands has a local peak of 39 at 1.6 eV. It is already over 1 at 0.3 eV, the lowest energy that is looked at, so no onset is given. A clear window, in which it stays under 1 just above the plasmon, is looked for only where the plasmon lies under 5 eV.", "The absorption of a small sphere of it in water has no strong, clear peak between 0.5 and 5 eV, but rises to 52 μm² per μm³ by 5 eV. The sphere's plasmon needs ε₁ near −3.5 and a small ε₂."]}, "run_times": {"this_property": ["r²SCAN single point with independent-particle optics (17 atoms, 6×6×6 k-mesh, 264 bands, k·p interpolation between the k-points): 2.2 min on 4 vCPUs (Intel Xeon)."]}}